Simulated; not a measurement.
{"formula": "Ba2CuZn", "space_group": "Amm2", "property": "electric field gradients and quadrupole couplings", "method": {"name": "r²SCAN", "program": "dft", "known_error": "In our tests on 74 crystals, 83 quadrupole couplings of various elements lay typically 10% from the measured ones, and within 25% four times in five, though small ones can be far off."}, "notes": ["The gradients are for atoms at rest. Vzz is the tensor's principal value of largest size. A coupling is the size of eQVzz/h, for the isotope's tabulated quadrupole moment Q (Stone, IAEA, INDC(NDS)-0833, 2021). A site's number counts its element's sites in the structure's order."], "caution": "Some of these results are doubtful; see the notes after them.", "values": {"sites": {"Ba1": {"Vzz_1e21_V_per_m2": 4.78, "asymmetry": 0.98, "isotope": "137Ba", "quadrupole_coupling_size_MHz": 27.3, "highest_NQR_line_MHz": 15.7}, "Ba2": {"Vzz_1e21_V_per_m2": -3.22, "asymmetry": 0.49, "isotope": "137Ba", "quadrupole_coupling_size_MHz": 18.4, "highest_NQR_line_MHz": 9.53}, "Cu": {"Vzz_1e21_V_per_m2": -3.16, "asymmetry": 0.93, "Vzz_axis": "along a", "isotope": "63Cu", "quadrupole_coupling_size_MHz": 16.8, "highest_NQR_line_MHz": 9.56}, "Zn": {"Vzz_1e21_V_per_m2": 4.03, "asymmetry": 0.99, "isotope": "67Zn", "quadrupole_coupling_size_MHz": 11.9, "highest_NQR_line_MHz": 3.15}}}, "structure": {"cell": {"a": 4.577, "b": 4.701, "c": 12.946}, "sites": [["Ba", "2a", 0, 0, 0], ["Ba", "2b", 0.5, 0, 0.2744], ["Cu", "2a", 0, 0, 0.6776], ["Zn", "2b", 0.5, 0, 0.5883]], "relaxed_in": "r²SCAN", "starting_structure": "a calculated one from the Alexandria database"}, "ground_state": {"method": "r²SCAN", "program": "dft", "energy_above_hull_meV_per_atom": 56, "magnetic_order": "none"}, "notes_on_the_results": {"notes": ["By Löwdin's projections, Cu's d orbitals hold 9.80 electrons, and dxy + dx²−y² − (dxz + dyz)/2 − dz² is +0.01, with z along the axis of Vzz. These counts move charge from anions to cations, so they compare only between sites with like neighbours, and to about 0.03 electron. A positive imbalance makes Vzz more positive, but uneven p orbitals, which aren't counted, often outweigh it.", "At Ba1, Ba2 and Zn, a coarser mesh of k-points may change the gradient by up to a quarter, or by 0.04 × 10²¹ V/m² where it is small.", "Where the asymmetry is near 1, Vzz's sign and axis say little.", "The remaining notes are on the crystal's structure and ground state.", "Another structure of this formula, one from OQMD in space group P6_3/mmc, lies 49 meV per atom below the crystal."]}, "run_times": {"this_property": ["r²SCAN single point with electric field gradients, 2 runs (4 atoms): 23 s (3,000 k-points) and 64 s (7,290 k-points) on 16 vCPUs (Intel Xeon).", "r²SCAN single point (4 atoms, 1,600 k-points): 94 s on 4 vCPUs (Intel Xeon).", "Together these used 29 vCPU-minutes."]}}